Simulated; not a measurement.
{"title": "Diffusion of Zr through OsAl, by Al vacancies", "series": ["Guests in OsAl, on the Al site", "Zr in intermetallic compounds, on a host atom's site"], "method": "Plane-wave PAW DFT in our DFT code, in a neutral periodic cell of the ideal crystal, of fixed size, at 0 K, with no zero-point energy or spin–orbit coupling. The learned potentials PET-MAD-S 1.6 and PET-OMat-S 1.0 proposed starting structures, and give none of the values. r²SCAN relaxed them with quicker settings: a 2×2×2 k-mesh, a smearing of 0.2 eV, coarser grids, larger cores for a host's late metals, and plane waves that fade out around 390 eV. r²SCAN's energies are single points at those structures, on a 5×5×5 mesh (interpolated from a coarser one) with that cutoff at 570 eV and a search for lower electronic and magnetic states, and are extrapolated from a smearing of 0.1 eV to none. PBEsol, RPBE and optB86b-vdW gave single points on the coarse mesh, with spin only where r²SCAN has moments and with those structures stretched to each one's own lattice, and take r²SCAN's correction for the mesh.", "search": "As the barrier was high, each potential led a search of its own. In the one that is kept, the potential found 9 forms and tried 70 paths between them. Over both, r²SCAN made 29 relaxations, screened the saddles that could matter by single points, and made 7 climbing-image elastic bands, from bent starts. No saddle's vibrations were calculated. The search allows one vacancy, within 5.4 Å of the guest, and at most one host atom on a wrong site, so it leaves out clusters of vacancies. This is diffusion through the perfect lattice, while in a real film grain boundaries are often much faster.", "definitions": "The migration barrier is the highest saddle of the lowest path found on which the guest can travel without end, over the defect's lowest form. The pair has to travel as a whole, so the vacancy must also get round the guest, or leave it and come back. A binding energy is positive where the two attract. The activation energies are the highest saddle over the lone guest on its site, with and without the cost of making the vacancy, and hold at low temperature while few guests are paired. But where a vacancy costs less than the binding energy, most guests on these sites are paired in equilibrium, so the one with equilibrium vacancies counts from the pair, and equals the migration barrier. Clusters aren't allowed for. A guest that prefers another sort of site has to pay that difference too. A removed host atom goes to a reservoir at either of two limits. Each is where the host meets that pure element (hexagonal close-packed Os; face-centred cubic Al) or, if that comes first, where the other element's vacancies cost nothing. Each method has its own limits, which are named as in r²SCAN. These are outer bounds, which ignore antisites, the host's other compounds and any that the guest would form. A relaxation volume is by how much the defect would swell a free crystal, and directions are on the conventional cell's three axes.", "known_errors": "Against measurements, the main method's activation energies with equilibrium vacancies, taken at a pure element's chemical potential or midway between the two and not at these records' narrower limits, were 51% off on average (2.25 eV, and at worst 101% too high, for Mo in MoSi₂) for 10 cases in TiC, ZrC, NbC, NiAl, MoSi₂, TiSi₂, CoSi₂ and TiN, and 9 were too high. That misses our mark for the values. The other functionals erred alike. The cell's size and the search's limits explain a part. The rest, which wasn't tested, is probably that real samples are off stoichiometry, and diffuse by clusters of defects or along boundaries. So diffusion in a real film may be many decades faster. The barrier wasn't checked apart from the other terms. In tests, a final mesh 1.6 times as dense moved 9 barriers by 0.01 eV on average (0.4% of their size, and 0.03 eV at most), and 21 vacancies' formation energies by 0.03 eV on average (1.4% of their size, and 0.13 eV at most). Cells of twice the size moved 14 barriers by 0.09 eV on average (3.0% of their size, and 0.39 eV at most), and 12 vacancies' formation energies by 0.07 eV on average (2.3% of their size, and 0.29 eV at most). VASP in our DFT code's place moved 7 barriers by 0.01 eV on average (0.3% of their size, and 0.02 eV at most), and 4 vacancies' formation energies by 0.01 eV on average (0.3% of their size, and 0.02 eV at most). The search can miss a lower path or form. Of 53 routes that a test searched again, twice as hard and with other potentials, 4 ended with a saddle or a resting form over 0.1 eV lower, and 2 with one that much higher, by up to 23% of the barrier. Binding energies are less sure in proportion. The denser mesh moved 7 of them by 0.03 eV on average (9% of their size, and 0.06 eV at most), and the larger cells moved 10 by 0.04 eV (10%, and 0.14 eV at most).", "doubts": ["Some of these results are doubtful; see the notes after them."], "host": {"name": "OsAl", "structure": "CsCl type", "space_group": "Pm-3m (221)", "r²SCAN lattice constants, Å": [2.998, 2.998, 2.998], "r²SCAN bulk modulus, GPa": 253, "supercell": "108 sites, at least 12.72 Å from their images", "formation energy, eV per atom": {"r²SCAN": -0.44, "PBEsol": -0.35, "RPBE": -0.36, "optB86b-vdW": -0.37}, "r²SCAN mean Bader charges, e": {"Os": -2.29, "Al": 2.29}, "r²SCAN chemical potentials, in eV from the pure elements'": {"Os-rich": {"Os": 0.0, "Al": -0.89}, "Al-rich": {"Os": -0.89, "Al": 0.0}}}, "values": {"migration barrier, eV": {"r²SCAN": 4.2, "PBEsol": 4.04, "RPBE": 3.76, "optB86b-vdW": 3.84}, "vacancy's formation energy, eV": {"against pure Al": {"r²SCAN": 3.09, "PBEsol": 3.01, "RPBE": 2.78, "optB86b-vdW": 2.98}, "Os-rich": {"r²SCAN": 2.2, "PBEsol": 2.31, "RPBE": 2.06, "optB86b-vdW": 2.25}, "Al-rich": {"r²SCAN": 3.09, "PBEsol": 3.01, "RPBE": 2.78, "optB86b-vdW": 2.98}}, "activation energy with equilibrium vacancies, eV": {"Os-rich": {"r²SCAN": 6.16, "PBEsol": 6.1, "RPBE": 5.57, "optB86b-vdW": 5.86}, "Al-rich": {"r²SCAN": 7.04, "PBEsol": 6.81, "RPBE": 6.29, "optB86b-vdW": 6.6}}, "the lone vacancy": "It rebuilds itself, which gains 1.41 eV in r²SCAN with the quicker settings. Empty or shared site: Os. An atom of Os stands on a site of Al.", "binding energy of the lowest pair, eV": {"r²SCAN": 0.24, "PBEsol": 0.25, "RPBE": 0.24, "optB86b-vdW": 0.23}, "activation energy at a fixed concentration of vacancies, eV": {"r²SCAN": 3.96, "PBEsol": 3.79, "RPBE": 3.51, "optB86b-vdW": 3.61}, "the path's highest hop that moves the guest": {"in which": "the guest moves 2.78 Å", "its top over the lowest pair, eV": {"r²SCAN": 4.16, "PBEsol": 4.02, "RPBE": 3.76, "optB86b-vdW": 3.84}}, "directions": "That barrier is for travel in all three dimensions.", "agreement": "r²SCAN, PBEsol, RPBE and optB86b-vdW put the migration barrier from 3.76 to 4.20 eV, a spread of 10% of r²SCAN's value."}, "rates": {"about": "Each is log₁₀ of a rate in s⁻¹, as ν exp(−E/kT) with that functional's energy. ν is 7.1 THz, the frequency in a sine-shaped well of the limiting hop's r²SCAN height, length and mass. That leaves out the entropy and the number of equivalent hops, which can add two or more decades, and an error of 0.1 eV is 0.75 decades at 400 °C.", "one pair's passages over the highest saddle": {"100 °C": {"r²SCAN": -43.8, "PBEsol": -41.8, "RPBE": -37.9, "optB86b-vdW": -39.0}, "400 °C": {"r²SCAN": -18.6, "PBEsol": -17.4, "RPBE": -15.3, "optB86b-vdW": -15.9}, "800 °C": {"r²SCAN": -6.9, "PBEsol": -6.1, "RPBE": -4.8, "optB86b-vdW": -5.2}}}, "the lowest form, in r²SCAN": {"form": "The guest is on a site of Al, 0.14 Å from its centre. Empty or shared site: Os (2.5 Å from the guest). An atom of Os (4.8 Å from the guest) stands on a site of Al.", "guest's nearest atoms' distances, Å": {"Os": [2.67, 2.67, 2.67, 2.71, 2.72, 2.72, 2.76], "Al": [2.95, 2.95, 2.95, 3.07, 3.07, 3.07]}, "guest's Bader charge, e": 1.64, "guest's Bader volume, Å³": 11.9, "guest's moment, μB": 0.0, "relaxation volume, Å³": 7.0, "atoms around the guest (x y z from it, Å)": "Os 1.48 1.65 1.48; Os -1.65 -1.48 1.48; Os 1.48 -1.48 -1.66; Os -1.61 1.61 1.47; Os -1.61 -1.47 -1.61; Os 1.47 1.61 -1.62; Os -1.59 1.59 -1.59; Al -0.10 0.10 2.94; Al -0.10 -2.94 -0.09; Al 2.94 0.10 -0.09; Al -0.08 0.08 -3.06; Al -0.08 3.06 -0.08; Al -3.06 0.08 -0.08"}, "the highest saddle, in r²SCAN": {"on a hop in which": "an atom of Al moves 3.13 Å", "that atom's nearest atoms' distances, Å": {"Os": [2.35, 2.35, 2.36, 2.36]}, "guest's nearest atoms' distances, Å": {"Os": [2.67, 2.67, 2.71, 2.71, 2.71, 2.71, 2.72, 2.72], "Al": [2.99, 3.0, 3.04, 3.04, 3.05, 3.3]}, "guest's Bader charge, e": 1.66, "guest's Bader volume, Å³": 11.1, "guest's moment, μB": 0.0, "relaxation volume, Å³": 10.1, "atoms around the guest (x y z from it, Å)": "Os 1.52 1.54 1.57; Os 1.52 -1.54 1.57; Os -1.53 1.56 -1.60; Os -1.58 1.74 1.34; Os -1.53 -1.56 -1.60; Os -1.59 -1.74 1.34; Os 1.58 1.53 -1.61; Os 1.58 -1.53 -1.61; Al -2.99 0.00 -0.11; Al 3.00 0.00 -0.01; Al 0.09 3.04 -0.10; Al 0.09 -3.04 -0.10; Al 0.01 0.00 -3.05; Al -1.53 0.00 2.92"}, "path": {"about": "Energies here are r²SCAN's with the quicker settings, over form A, which is the lowest with the final ones. These hops can be repeated without end, and each round advances the guest by 2.12 Å along [1 0 1] on average.", "forms": {"A": {"energy, eV": 0.0, "form": "The guest is on a site of Al, 0.14 Å from its centre. Empty or shared site: Os (2.5 Å from the guest). An atom of Os (4.8 Å from the guest) stands on a site of Al."}, "B": {"energy, eV": 0.0, "form": "The guest is on a site of Al, 0.13 Å from its centre. Empty or shared site: Os (2.5 Å from the guest). An atom of Os (3.9 Å from the guest) stands on a site of Al."}, "C": {"energy, eV": 1.5, "form": "The guest is on a site of Al, 0.05 Å from its centre. Empty site: Al (4.2 Å from the guest)."}, "D": {"energy, eV": 1.68, "form": "The guest is on a site of Al, 0.11 Å from its centre. Empty site: Al (2.9 Å from the guest)."}}, "hops": [{"from": "B", "to": "C", "in which": "an atom of Os moves 2.13 Å", "top, eV": 2.0}, {"from": "C", "to": "D", "in which": "an atom of Al moves 3.13 Å", "top, eV": 4.28}, {"from": "D", "to": "D", "in which": "the guest moves 2.78 Å", "top, eV": 4.27}, {"from": "D", "to": "C", "in which": "an atom of Al moves 3.13 Å", "top, eV": 4.28}, {"from": "C", "to": "B", "in which": "an atom of Os moves 2.13 Å", "top, eV": 2.0}]}, "notes_on_the_results": {"doubts": ["A host atom's hop limits the path, and atoms can take wrong sites well under its top. Cycles with two host atoms on wrong sites weren't tried, so the barrier is an upper bound."]}, "run_times": ["r²SCAN relaxation of the perfect supercell, in our DFT code (108 atoms): 31 s on 16 vCPUs (AMD EPYC).", "r²SCAN single points at the full cutoff, on the fine mesh with a search for lower electronic states, and on the coarse mesh, in our DFT code, 7 runs (107 to 108 atoms): 37 to 54 s each on one H100.", "single points in PBEsol, RPBE, optB86b-vdW, in our DFT code, 4 runs (107 to 108 atoms): 12 to 24 s each on one H100.", "relaxations of a reference crystal or molecule in each functional, in our DFT code, 8 runs (1 to 2 atoms): 6 to 30 s each on 8 vCPUs (AMD EPYC, Intel Xeon).", "a search for forms and paths with the learned potential PET-MAD-S 1.6, which only proposes structures (107 atoms): 1,297 s on 8 vCPUs (AMD EPYC).", "a stretch of the search for the lowest path, which is many r²SCAN relaxations and elastic bands, in our DFT code, 2 runs (107 atoms): 90 to 99 s each on one H100.", "a search for forms and paths with the learned potential PET-OMat-S 1.0, which only proposes structures (107 atoms): 838 s on 8 vCPUs (AMD EPYC).", "a search for single sites' forms with the learned potential PET-MAD-S 1.6, which only proposes structures, 2 runs (107 to 108 atoms): 67 to 162 s each on 4 vCPUs (AMD EPYC, Intel Xeon).", "r²SCAN relaxations of one site, in our DFT code, 2 runs (107 to 108 atoms): 61 to 82 s each on 8 vCPUs (AMD EPYC, AMD EPYC 9755)."]}